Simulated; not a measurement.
{"formula": "TiS2I2", "space_group": "C2/m", "property": "effective masses", "method": {"name": "r²SCAN+rVV10 without spin–orbit coupling or phonons, as the bare bands' conductivity masses, averaged over each edge's carriers at 300 K", "program": "The DFT code and BoltzTraP2 26.3.1"}, "notes": ["The layers lie in the ab plane.", "A carrier's mass is the harmonic mean over directions.", "The distance to the next band is the least at one k-point, among the states within 0.1 eV of the edge.", "Spin–orbit coupling on its heavy atoms can change the masses markedly.", "Coordinates of k are in the reciprocal axes of the conventional cell.", "The remaining notes are on the crystal's structure and ground state.", "With spin–orbit coupling a gap in r²SCAN+rVV10 is usually too narrow, so it needn't be nearer the real one than the gap without."], "caution": "Some of these results are doubtful; see the notes after them.", "values": {"electron_mass_mₑ": 3.0, "electron_masses_by_direction_mₑ": {"along b": 2.0, "at 8° from [101]": 2.6, "at 6° from [10−1]": 8.8}, "electron_mass_within_layers_mₑ": 2.8, "electron_density_of_states_mass_mₑ": 4.4, "effective_density_of_conduction_states_at_300_K_per_cm3": 2.3e+20, "conduction_bottom_at": "near k = (0.43, 0, −0.6)", "distance_to_the_next_conduction_band_eV": 0.94, "hole_mass_mₑ": 2.1, "hole_masses_by_direction_mₑ": {"at 15° from [101]": 1.2, "at 13° from [10−1]": 2.3, "along b": 5.7}, "hole_mass_within_layers_mₑ": 2.5, "hole_density_of_states_mass_mₑ": 4.1, "effective_density_of_valence_states_at_300_K_per_cm3": 2.1e+20, "valence_top_at": "near k = (0.12, 0.99, −0.1)", "distance_to_the_next_valence_band_eV": 0.01}, "structure": {"cell": {"a": 7.108, "b": 11.816, "c": 7.342, "beta": 110.61}, "sites": [["Ti", "4g", 0, 0.1328, 0], ["S", "4i", 0.1159, 0, 0.2809], ["S", "4i", 0.2832, 0, 0.1065], ["I", "8j", 0.2564, 0.2991, 0.2394]], "relaxed_in": "r²SCAN+rVV10", "starting_structure": "a calculated one, made by putting other elements into a structure from the Materials Project or the Crystallography Open Database and relaxing it with the learned potential PET-OMat"}, "ground_state": {"method": "r²SCAN+rVV10", "program": "dft", "energy_above_hull_meV_per_atom": 34, "magnetic_order": "none"}, "notes_on_the_results": {"notes": ["HSE06 puts the valence top at zone-boundary point k = (0, 1, 0), so the holes' masses may differ from these.", "The remaining notes are on the crystal's structure and ground state.", "At its size, the gap in r²SCAN+rVV10 is typically 20 to 40% too narrow, by our tests, and can be under half the real one."], "on_the_method": {"known_error": "We have no test on bands as narrow as its electrons', whose masses depend strongly on the functional, and whose real carriers often hop as small polarons, while in our tests the holes' masses of nine semiconductors were 13% off HSE06's."}}, "run_times": {"this_property": ["r²SCAN+rVV10 single point with band energies, 6 runs (10 atoms, 84 k-points): from 18 s (bands at 63 k-points) to 53 s (bands at 287 k-points) on 16 vCPUs (Intel Xeon), summing to 2.9 min.", "r²SCAN+rVV10 single point with band energies (10 atoms, 84 k-points, bands at 2 k-points): 21 s on 4 vCPUs (Intel Xeon).", "BoltzTraP2, band interpolation and Boltzmann transport (10 atoms, 4 bands, 690 irreducible k-points): 23 s on 4 vCPUs (AMD EPYC).", "Together these used 49 vCPU-minutes."]}}